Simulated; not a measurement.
{"step": "CF* → C* + F*", "covered_by": "I*, 6 in the cell, or 5.9 a nm²", "face": "Ru(0001)", "about": "Part of a network of reactions for the thermal atomic layer deposition of Ru on itself. The slab was cut from the crystal at rev-vdW-DF2's lattice (a = 2.711, c = 4.276 Å), and is 6.4 Å thick, with its lowest 50% of atoms held. In rev-vdW-DF2's tests of this slab with Cl, CO and an adatom, a finer k-mesh than the energies' moved an energy of adsorption by up to 0.01 eV (0.5%), a wider cell (where the site was the same) by 0.01 eV (0.6%), and more held layers by 0.07 eV (3.3%), where the percentages are of those energies' mean size.", "method": "Plane-wave PAW DFT in our DFT code. rev-vdW-DF2 made the structures and vibrations, from starts that learned potentials proposed, and r²SCAN+rVV10, optB88-vdW and RPBE are single points on those structures. optB88-vdW is close kin to rev-vdW-DF2, so their agreement shows little. RPBE has no dispersion, so it binds large fragments too weakly, to the slab and to each other. A star marks what is adsorbed. Energies are electronic, with no zero-point energy unless they say so. PET-MAD ran with D3 dispersion. The slab is Ru64, with its lowest 32 atoms held, in a cell of 1.02 nm² by 22.5 Å, with a dipole correction. Its k-mesh is 2×2 shifted for structures and 3×3 shifted for energies, which are extrapolated from a Gaussian smearing of 0.2 eV. Each energy had a search for lower electronic states. rev-vdW-DF2's also tested for a magnet, and the other methods have spin only where it found one. In a bond or a structure the slab's atoms are marked (s) and the layer's (l), and z is from the slab's highest atom under the layer alone. Atoms count as bonded within 1.22 times the sum of their covalent radii plus 0.1 Å, and hollows of different stacking aren't told apart. Wavenumbers are with the slab held still, so by the reduced mass the stretch of a bond to one of its atoms is too low, by up to about half where that atom is much the lighter. The layer is held still too, so the stretch of a heavy atom's bond to one of its light atoms can be several times too low. The layer's copies are spectators, and whatever the equation names is added to them. Every structure has that same count, which stay whole on the slab but are arranged anew, and its energy is taken against the layer alone, as its own search arranged it, which needn't be the lowest way. What is added can squeeze the spectators into the rest of a small cell, which can cost more than on a wide face at this coverage. Only a metal atom that is added, bare or in a complex, may bond to spectators, and not if one of its ligands is their like. Any other bond to one counts as another species, and so as another step. Whether such a layer would form, or last at a process's temperature, isn't tested here. Each reactant and product is at its lowest found, in a cell of its own with the whole layer.", "the_layer_alone_in_rev-vdW-DF2": {"copies_by_their_bonds": {"I to 3 Ru": 6}}, "search": "The learned potential PET-MAD began 18 scans and 40 guesses with the bonds half made, tried tops in 112 further arrangements of the spectators, and refined the lowest. DFT tried 3 of its lowest paths, and a lower one may exist. Moves between sites, of the spectators too, are taken to be faster than the step.", "known_errors": ["Against 15 barriers of small molecules on Ru, Rh, Ir and NiAl, derived from measurements (three are those of functionals that match molecular beams, one of them RPBE), the mean absolute error was 0.41 eV (46% of the mean size) in rev-vdW-DF2, 0.50 (55%) in r²SCAN+rVV10, 0.35 (39%) in optB88-vdW and 0.16 (18%) in RPBE. On average rev-vdW-DF2 put the 7 from the gas 0.56 eV (77%) too low, the 5 splittings on the surface 0.29 eV (31%) too low and the 3 recombinations 0.28 eV (22%) too high. In rev-vdW-DF2, 29 differences between them of over 0.2 eV (0.87 on average) were 58% off, and 86% had the right sign. So rev-vdW-DF2 missed our pass mark (0.2 eV and 25%, with differences under 50% off and 85% right in sign). RPBE met it. Trends between faces are barely tested. No measured case had a halogen, a precursor or a large ligand, or was on Mo or a silicide.", "That check is of clean faces. Among spectators only two values were checked, water's binding among O on Ru and CO's barrier to burning among O on Rh (with 0.44 of a layer, against the measured 0.5), and the mean absolute error was 0.18 eV (20% of the mean size) in rev-vdW-DF2, 0.33 (37%) in r²SCAN+rVV10, 0.18 (21%) in optB88-vdW and 0.27 (30%) in RPBE. These are too few for a pass.", "A lower arrangement may exist. A fragment that is no step's reactant has seldom had such a start.", "Of 161 random states and tops on covered faces, a search twice as long from another seed found one lower by over 0.1 eV for 29 (18%), by 1.12 eV at most, and only a higher one for 25. It found one for 1 of the 2 that had none.", "In 14 random cases with no spin in the narrower cells, VASP's r²SCAN+rVV10 gave the saddles' heights over their two ends within 0.008 eV of this program's on average (1.0% of their mean size), and 0.04 eV at worst."], "outcome": "The top is a saddle that was converged on DFT's forces, with a negative curvature along its mode. DFT relaxations from its two sides gave the structures before and after it. Those could stop at 0.05 eV/Å, so either may be a shelf and no true minimum.", "top_above_the_reactants_eV": {"covered": {"rev-vdW-DF2": 1.1, "r²SCAN+rVV10": 1.11, "optB88-vdW": 1.08, "RPBE": 1.2, "range": "0.12 eV, 11% of their mean size (0.03 eV without RPBE)"}, "clean": {"rev-vdW-DF2": 0.97, "r²SCAN+rVV10": 0.96, "optB88-vdW": 0.95, "RPBE": 1.04}}, "top_above_the_products_eV": {"covered": {"rev-vdW-DF2": 1.25, "r²SCAN+rVV10": 1.38, "optB88-vdW": 1.28, "RPBE": 1.26, "range": "0.13 eV, 10% of their mean size (0.13 eV without RPBE)"}, "clean": {"rev-vdW-DF2": 1.3, "r²SCAN+rVV10": 1.49, "optB88-vdW": 1.32, "RPBE": 1.22}}, "reaction_energy_eV": {"covered": {"rev-vdW-DF2": -0.15, "r²SCAN+rVV10": -0.27, "optB88-vdW": -0.2, "RPBE": -0.06, "range": "0.21 eV, 124% of their mean size (0.12 eV without RPBE)", "signs": "agree"}, "clean": {"rev-vdW-DF2": -0.33, "r²SCAN+rVV10": -0.53, "optB88-vdW": -0.36, "RPBE": -0.17}}, "rise_of_the_top_from_the_clean_face_eV": {"rev-vdW-DF2": 0.58, "r²SCAN+rVV10": 0.63, "optB88-vdW": 0.55, "RPBE": 0.75, "range": "0.20 eV, 32% of their mean size (0.08 eV without RPBE)", "signs": "agree"}, "rates": {"about": "By transition-state theory, at kT/h over the highest in free energy of the top and the two sides, with no tunnelling, diffusion or count of equivalent paths. Where two fragments meet, a constant is per site, and is to be multiplied by both coverages. The adsorbate's atoms vibrate harmonically on a rigid slab, with imaginary modes and those under 50 cm⁻¹ raised to that, which understates the entropy of what is loosely bound. They leave out the layer's own vibrations and the entropy of its arrangements.", "°C": [200, 300, 400], "forward": {"rev-vdW-DF2_zero_point_change_to_the_top_eV": -0.05, "rev-vdW-DF2_prefactor_over_the_top_at_300_°C_per_s": "7.4e+12", "log10_rate_constant_per_s": {"rev-vdW-DF2": [1.6, 3.6, 5.0], "r²SCAN+rVV10": [1.5, 3.5, 5.0], "optB88-vdW": [1.8, 3.8, 5.2], "RPBE": [0.5, 2.7, 4.2], "range": [1.3, 1.1, 1.0], "range_without_RPBE": [0.3, 0.3, 0.2]}}, "backward": {"rev-vdW-DF2_zero_point_change_to_the_top_eV": -0.02, "rev-vdW-DF2_prefactor_over_the_top_at_300_°C_per_s": "3.7e+12", "log10_rate_constant_per_s": {"rev-vdW-DF2": [-0.6, 1.7, 3.4], "r²SCAN+rVV10": [-1.9, 0.6, 2.4], "optB88-vdW": [-0.9, 1.5, 3.1], "RPBE": [-0.7, 1.7, 3.3], "range": [1.3, 1.1, 1.0], "range_without_RPBE": [1.3, 1.1, 1.0]}}}, "in_rev-vdW-DF2": {"apart": {"CF*": "C to 3 Ru", "C*": "C to 3 Ru", "F*": "F to 1 Ru"}, "along_the_path": {"before": {"eV_against_the_top_on_the_structures_mesh": -1.08, "parting_C1–F2_Å": 1.36, "bonded": "C to 3 Ru"}, "top": {"eV_against_the_top_on_the_structures_mesh": 0.0, "parting_C1–F2_Å": 1.88, "bonded": "C to 3 Ru; F to 1 Ru"}, "after": {"eV_against_the_top_on_the_structures_mesh": -0.42, "parting_C1–F2_Å": 2.82, "bonded": "C to 3 Ru; F to 1 Ru"}}, "at_the_top": {"bonds_to_the_slab_Å": {"C1–Ru(s)": [1.89, 1.9, 1.94], "F2–Ru(s)": [2.19]}, "bader_charge_e": -0.92, "bader_charges_e": {"C1": -0.35, "F2": -0.57}, "work_function_eV": {"the_layer_alone": 4.43, "with_it": 4.66}, "wavenumbers_cm-1": "212i 130 306 483 527 608", "to_the_nearest_spectators_Å": ["F2–I(l) 3.38", "C1–I(l) 3.46", "C1–I(l) 3.57"], "structure_Å": "C1 0.00 0.00 1.02; F2 0.02 1.45 2.21; Ru(s) -1.48 -0.79 0.12; Ru(s) 1.42 -0.82 0.06; Ru(s) -0.01 1.67 0.03; I(l) -2.86 3.22 2.20; I(l) -3.10 -0.68 2.41; I(l) 2.79 -1.86 2.25"}}, "run_times": ["a search for a fragment's layers with the learned potential PET-MAD (74 atoms): 681 s on 16 vCPUs (AMD EPYC).", "anneals by molecular dynamics, and relaxations with a learned potential, and not DFT (70 atoms): 118 s on one shared H100.", "relaxations with a learned potential, and not DFT (70 atoms): 1 s on one shared H100.", "rev-vdW-DF2 relaxation of a slab in our DFT code, 5 runs (70 atoms): 32 to 222 s each on 16 vCPUs (AMD EPYC, Intel Xeon).", "rev-vdW-DF2 single point on a slab in our DFT code, with a search for lower electronic states, 3 runs (70 to 72 atoms): 19 to 359 s each on 16 vCPUs (AMD EPYC, Intel Xeon).", "a search for a fragment's poses with the learned potential PET-MAD (66 atoms): 80 s on 16 vCPUs (AMD EPYC).", "a search for a step's saddles with the learned potential PET-MAD, 2 runs (66 to 72 atoms): 516 to 591 s each on 16 vCPUs (AMD EPYC, Intel Xeon).", "a search for a fragment's poses among spectators with the learned potential PET-MAD (72 atoms): 279 s on 16 vCPUs (Intel Xeon).", "rev-vdW-DF2 search for a saddle and its ends in our DFT code, with the learned potential PET-MAD choosing the steps (72 atoms): 628 s on 16 vCPUs (AMD EPYC).", "r²SCAN+rVV10 single point on a slab in our DFT code, with a search for lower electronic states, 2 runs (70 to 72 atoms): 115 to 133 s each on 16 vCPUs (AMD EPYC).", "optB88-vdW single point on a slab in our DFT code, with a search for lower electronic states, 2 runs (70 to 72 atoms): 55 to 75 s each on 16 vCPUs (AMD EPYC).", "RPBE single point on a slab in our DFT code, with a search for lower electronic states, 2 runs (70 to 72 atoms): 43 to 58 s each on 16 vCPUs (AMD EPYC, Intel Xeon).", "rev-vdW-DF2 force constants of an adsorbate by finite differences in our DFT code (72 atoms): 319 s on 16 vCPUs (Intel Xeon)."]}